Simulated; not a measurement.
{"formula": "RbScW2O8", "space_group": "P-3m1", "property": "relaxed structure and formation energy", "method": {"name": "r²SCAN", "program": "dft", "known_error": "On oxides and halides in our tests, it missed measured formation enthalpies by 0.07 eV per atom and volumes by 1% on average. Its competing phases and elements may have used any of our builds. Put on one zero, their energies agreed within 0.13 meV per atom in nine of ten, but about one magnetic run in fifty ended in another state."}, "notes": ["A learned potential took the relaxation's first steps, and DFT finished it. No distortion of lower symmetry was looked for, except any that an order of spins or orbitals brings, so the crystal may be unstable against one.", "The values with spin–orbit coupling rest on a further run, with no atom moved. All the others leave it out.", "The hull is built from a list of measured and predicted phases of these elements, in the same method. Most of those were relaxed by a learned potential and then loosely by DFT, which in a few left the potential's cell as it was.", "In our tests the cohesive energies of 22 transition metals missed by 0.4 eV per atom on average, and a compound carries its elements' errors in proportion.", "A label such as O1 counts that element's sites, in the structure's order.", "The formation energy is relative to bcc Rb, hcp Sc (ferromagnetic in r²SCAN, unlike the real metal; the moments lower that metal by about 40 meV per Sc atom), bcc W and O₂ molecules.", "The relaxed crystal is itself among the listed phases, one from the Materials Project.", "In a wide-gap oxide of Ti, V, Nb, Ta, Mo or W, the gap in r²SCAN is typically 0 to 15% below the measured edge of absorption, by our tests."], "structure": {"cell": {"a": 5.833, "c": 7.541}, "sites": [["Rb", "1a", 0, 0, 0], ["Sc", "1b", 0, 0, 0.5], ["W", "2d", "1/3", "2/3", 0.2591], ["O", "2d", "1/3", "2/3", 0.0286], ["O", "6i", 0.1654, 0.8346, 0.3341]], "relaxed_in": "r²SCAN", "before_relaxation": {"source": "a calculated one from the Materials Project", "space_group": "P-3m1", "cell": {"a": 5.936, "c": 7.84}, "sites": [["Rb", "1a", 0, 0, 0], ["Sc", "1b", 0, 0, 0.5], ["W", "2d", "1/3", "2/3", 0.2679], ["O", "2d", "1/3", "2/3", 0.0415], ["O", "6i", 0.1641, 0.8359, 0.3392]]}}, "values": {"formation_energy_eV_per_atom": -2.694, "energy_above_hull_meV_per_atom": 6, "cohesive_energy_eV_per_atom": 6.31, "band_gap_eV": 4.6, "gap_is_direct": false, "least_direct_gap_eV": 4.68, "density_g_per_cm3": 4.68, "volume_Å3_per_atom": 18.52, "magnetic_order": "none", "formation_energy_with_spin_orbit_eV_per_atom": -2.685, "band_gap_with_spin_orbit_eV": 4.54, "least_direct_gap_with_spin_orbit_eV": 4.62, "dimensions_of_bonding": 3, "is_polar": false, "nearest_neighbours_Å": {"W–O": 1.74, "Sc–O": 2.09, "Rb–O": 3.02}, "neighbours": {"Rb": "12 O (6 at 3.02 and 6 at 3.37 Å)", "Sc": "6 O at 2.09 Å [ScO₆ octahedron]", "W": "4 O (1 at 1.74 and 3 at 1.79 Å) [WO₄ tetrahedron]", "O1": "1 W at 1.74 Å and 3 Rb at 3.37 Å", "O2": "1 W at 1.79 Å, 1 Sc at 2.09 Å (W–O–Sc 162°) and 1 Rb at 3.02 Å"}, "shortest_distances_of_other_pairs_Å": {"Rb–Sc": 3.77, "Sc–W": 3.83, "Rb–W": 3.89}, "lowest_mixture_of_other_formulas": [{"formula": "Rb2W4O13", "space_group": "P1", "share_of_atoms": 0.396, "formation_energy_eV_per_atom": -2.375, "structure_is_by_analogy": true}, {"formula": "Sc2WO6", "space_group": "P321", "share_of_atoms": 0.375, "formation_energy_eV_per_atom": -3.208, "structure_is_by_analogy": true}, {"formula": "Rb2W2O7", "space_group": "P2_1/c", "share_of_atoms": 0.229, "formation_energy_eV_per_atom": -2.39, "structure_is_from": "the Materials Project"}], "energy_above_that_mixture_meV_per_atom": -3}, "notes_on_the_results": {"notes": ["Through its 6 O, Sc shares corners with 6 W. Through its 4 O, W shares corners with 3 Sc. That count leaves out Rb.", "The crystal lies 6 meV per atom above another structure of this formula, one from the Materials Project in space group C2/c. That structure has a formation energy of −2.699 eV per atom and 12.6 Å³ per atom, and is listed with 24 atoms in its primitive cell. On its own mesh of k-points, that structure's gap is 3.6 eV in r²SCAN.", "No moments survive from a start with parallel spins.", "The band gap is indirect, from M to Γ. The least direct gap lies at Γ."]}, "run_times": {"relaxation_and_ground_state": ["r²SCAN single point, 3 runs (12 atoms): from 5 s (36 k-points) to 12 s (240 k-points) on 4 vCPUs, summing to 24 s.", "r²SCAN relaxation (12 atoms, 48 k-points, 5 steps): 11 s on 4 vCPUs (Intel Xeon).", "r²SCAN single point with band energies, 2 runs (12 atoms, 48 k-points): 8 s (bands at 38 k-points) and 9 s (bands at 14 k-points) on 4 vCPUs.", "r²SCAN+SOC single point with band energies (12 atoms, 36 k-points, bands at 8 k-points): 8 s on 16 vCPUs (AMD EPYC).", "Together these used 5.6 vCPU-minutes."]}}